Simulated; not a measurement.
{"material": "amorphous MgAl₂O₄", "defect": "interstitial Cu", "method": "These results are calculated by density functional theory, in the hybrid HSE06 unless a key names another functional. The film is modelled by 6 periodic cells, with no surface, which were chosen from 8 for a low energy and a wide gap. First the learned potential PET-MAD-S 1.6 quenched them from the melt at about 60 K/ps, with springs to keep hot anions from pairing. r²SCAN then aged each by keeping whichever of over 100 local disturbances lowered it, and r²SCAN+rVV10 relaxed it to zero stress. Plain r²SCAN then relaxed its atoms once more. Each site is a random hollow of a cell. The film only relaxes about the defect, and isn't melted or annealed with it, so an impurity that was there during growth may be bonded otherwise. The search can move the defect by a bond or more, and to another place at each charge. Our plane-wave PAW DFT code relaxed each charge at fixed volume and spin, first in r²SCAN (500 eV) from distorted starts and from the neighbouring charges' structures, and then in HSE06 (450 eV) from the best of those, at the k-point (¼, ¼, ¼), with Γ too for the band edges. Spin–orbit coupling and zero-point motion are left out. Charged cells have Kumagai and Oba's correction, and vertical levels that of Gake et al., both in our own code, with the film's dielectric constants from perturbation theory in r²SCAN, at Γ in one to three of its cells.", "known_error": "In our tests, mostly on vacancies, H and main-group guests in oxides and nitrides, a site's thermodynamic level in HSE06 moved by 0.05 eV in VASP at the same structures (root mean square), by 0.2 in a cell four times as large, and by 0.2 with 60% more starts, which moved a mean of six sites by 0.1. Most hardly moved, and a few by 1 eV or more. Those starts moved HSE06's vertical levels by 0.4 eV, and formation energies in both HSE06 and r²SCAN by 0.2, apart from two sites in Si₃N₄. Where we compared them, HSE06's gaps of such cells lay from about 1.5 eV under measured ones (SiO₂ and AlN) to about 1 over (Nb₂O₅), so whether a level near an edge is in a real film's gap isn't settled.", "check_against_measurements": "In HSE06, eleven vertical levels in amorphous oxides were 0.9 eV from measured absorption, photoemission and detrapping energies (root mean square), which misses our bar of 0.6, though an absorption also has the attraction that these leave out. The error in a change was 1.2 eV, against 2.1 for predicting none. HSE06's thermodynamic levels in two silicate glasses failed against redox potentials in melts: under 80% of pairs were in order, and changes were worse than predicting none. A melt compensates each charge and these cells don't, and the errors follow the defect's charge, by about 1 eV for each unit.", "definitions": "A level is the Fermi level at which two relaxed charges are equal in energy, whatever barrier lies between them. A vertical level keeps the atoms of its first charge, and has no attraction between electron and hole. Each method's edges are its own highest filled and lowest empty levels of the same cell with nothing added. They can be tail states, and they and the film's own traps can lie on the miscoordinated atoms that a fast quench leaves. U is the level at which a charge gains an electron less that at which it loses one. It is given only at sites where every carrier is on or beside the defect, and the spin on the Cu changes in both steps with no bond between anions made or broken, so its mean needn't be the difference of the mean levels. A carrier counts as spread if under about half of it lies in a sphere of 15 atoms' volume. So small a cell can't hold a shallow, hydrogen-like state. A state with no unpaired electron is spin-restricted. Each method has its own state of each charge, which is the lowest that it found, except that one with a spread carrier has to be 0.7 eV lower to count, and one with a carrier trapped elsewhere 0.5 eV. Charges that weren't tried can be lower, as the film itself can trap further carriers. A bond is any contact within 0.45 Å of the covalent radii's sum that no third atom bridges at over 80°. Formation energies have the Fermi level at the method's own valence edge, and exchange atoms with fcc Cu. They leave out what the glass itself gained, where undoing the defect shows a gain. If the Cu held all the change, its formal valence would be the charge.", "charges_tried": ["+3", "+2", "+1", "0", "−1"], "sites": 6, "levels": [{"charges": "+3/+2", "above_valence_edge_in_hse06_ev": {"mean": -0.14, "standard_deviation": 0.14, "sites": 6}, "below_conduction_edge_in_hse06_ev": {"mean": 5.32, "standard_deviation": 0.15, "sites": 6}, "above_valence_edge_by_site_in_hse06_ev": [-0.05, -0.02, -0.37, -0.05, -0.24, -0.14], "above_valence_edge_where_all_carriers_are_on_or_beside_the_defect_in_hse06_ev": {"mean": -0.2, "standard_deviation": 0.14, "sites": 4}, "above_valence_edge_in_r2scan_ev": {"mean": -0.74, "standard_deviation": 0.23, "sites": 6}, "notes_on_hse06": ["At all 6 sites it lies below the valence edge, so charge +3 is at best metastable.", "At 2 of the 6 sites a carrier lies mainly on the film's atoms beyond the defect's first neighbours at charge +3, in a trap that the film has anyway or that the defect made.", "At 1 of the 6 sites the spin changes on the atoms beside the Cu, and hardly on the Cu itself."]}, {"charges": "+2/+1", "above_valence_edge_in_hse06_ev": {"mean": 1.79, "standard_deviation": 0.39, "sites": 6}, "below_conduction_edge_in_hse06_ev": {"mean": 3.38, "standard_deviation": 0.44, "sites": 6}, "above_valence_edge_by_site_in_hse06_ev": [1.73, 1.53, 1.88, 1.22, 2.29, 2.1], "above_valence_edge_in_r2scan_ev": {"mean": 0.98, "standard_deviation": 0.4, "sites": 6}}, {"charges": "+1/0", "above_valence_edge_in_hse06_ev": {"mean": 4.55, "standard_deviation": 0.41, "sites": 6}, "below_conduction_edge_in_hse06_ev": {"mean": 0.62, "standard_deviation": 0.39, "sites": 6}, "above_valence_edge_by_site_in_hse06_ev": [4.32, 4.71, 4.92, 4.52, 4.96, 3.88], "above_valence_edge_in_r2scan_ev": {"mean": 3.63, "standard_deviation": 0.44, "sites": 6}}, {"charges": "0/−1", "above_valence_edge_in_hse06_ev": {"mean": 4.12, "standard_deviation": 0.4, "sites": 6}, "below_conduction_edge_in_hse06_ev": {"mean": 1.06, "standard_deviation": 0.34, "sites": 6}, "above_valence_edge_by_site_in_hse06_ev": [4.3, 4.23, 4.12, 3.71, 4.72, 3.64], "above_valence_edge_in_r2scan_ev": {"mean": 3.18, "standard_deviation": 0.38, "sites": 6}}, {"charges": "+1/−1", "above_valence_edge_in_hse06_ev": {"mean": 4.34, "standard_deviation": 0.37, "sites": 6}, "below_conduction_edge_in_hse06_ev": {"mean": 0.84, "standard_deviation": 0.33, "sites": 6}, "above_valence_edge_by_site_in_hse06_ev": [4.31, 4.47, 4.52, 4.11, 4.84, 3.76], "above_valence_edge_in_r2scan_ev": {"mean": 3.4, "standard_deviation": 0.38, "sites": 6}}], "vertical_levels": [{"from_charge": "+3", "to_charge": "+2", "above_valence_edge_in_hse06_ev": {"mean": 1.32, "standard_deviation": 0.45, "sites": 4}, "below_conduction_edge_in_hse06_ev": {"mean": 3.84, "standard_deviation": 0.39, "sites": 4}, "above_valence_edge_by_site_in_hse06_ev": [1.9, null, 0.85, null, 1.12, 1.4], "notes_on_hse06": ["At 2 of the 6 sites there is no value, as a carrier lay away from the defect, the orbital nearest the gap wasn't the defect's, the changed state wasn't found on it, or a calculation failed. The mean leaves such sites out."]}, {"from_charge": "+2", "to_charge": "+3", "above_valence_edge_in_hse06_ev": {"mean": -1.49, "standard_deviation": 0.07, "sites": 2}, "below_conduction_edge_in_hse06_ev": {"mean": 6.56, "standard_deviation": 0.04, "sites": 2}, "above_valence_edge_by_site_in_hse06_ev": [null, null, null, null, -1.44, -1.53], "notes_on_hse06": ["At 4 of the 6 sites there is no value, as a carrier lay away from the defect, the orbital nearest the gap wasn't the defect's, the changed state wasn't found on it, or a calculation failed. The mean leaves such sites out.", "At 2 of the 6 sites it lies within the valence band."]}, {"from_charge": "+2", "to_charge": "+1", "above_valence_edge_in_hse06_ev": {"mean": 3.49, "standard_deviation": 0.55, "sites": 6}, "below_conduction_edge_in_hse06_ev": {"mean": 1.68, "standard_deviation": 0.6, "sites": 6}, "above_valence_edge_by_site_in_hse06_ev": [3.47, 3.06, 3.49, 2.76, 4.26, 3.93]}, {"from_charge": "+1", "to_charge": "+2", "above_valence_edge_in_hse06_ev": {"mean": -0.04, "standard_deviation": 0.29, "sites": 5}, "below_conduction_edge_in_hse06_ev": {"mean": 5.25, "standard_deviation": 0.25, "sites": 5}, "above_valence_edge_by_site_in_hse06_ev": [0.09, 0.01, 0.21, -0.53, 0.03, null], "notes_on_hse06": ["At 1 of the 6 sites it lies within the valence band.", "At 1 of the 6 sites there is no value, as a carrier lay away from the defect, the orbital nearest the gap wasn't the defect's, the changed state wasn't found on it, or a calculation failed. The mean leaves such sites out."]}, {"from_charge": "0", "to_charge": "+1", "above_valence_edge_in_hse06_ev": {"mean": 2.64, "standard_deviation": 0.45, "sites": 6}, "below_conduction_edge_in_hse06_ev": {"mean": 2.54, "standard_deviation": 0.45, "sites": 6}, "above_valence_edge_by_site_in_hse06_ev": [2.69, 2.35, 3.16, 2.41, 3.16, 2.06]}, {"from_charge": "0", "to_charge": "−1", "above_valence_edge_in_hse06_ev": {"mean": 5.44, "standard_deviation": 0.21, "sites": 5}, "below_conduction_edge_in_hse06_ev": {"mean": -0.26, "standard_deviation": 0.18, "sites": 5}, "above_valence_edge_by_site_in_hse06_ev": [5.56, 5.46, 5.68, 5.4, null, 5.11], "notes_on_hse06": ["At 5 of the 6 sites it lies within the conduction band.", "At 1 of the 6 sites there is no value, as a carrier lay away from the defect, the orbital nearest the gap wasn't the defect's, the changed state wasn't found on it, or a calculation failed. The mean leaves such sites out."]}, {"from_charge": "−1", "to_charge": "0", "above_valence_edge_in_hse06_ev": {"mean": 2.51, "standard_deviation": 0.5, "sites": 6}, "below_conduction_edge_in_hse06_ev": {"mean": 2.66, "standard_deviation": 0.44, "sites": 6}, "above_valence_edge_by_site_in_hse06_ev": [2.71, 2.84, 2.27, 1.83, 3.22, 2.19]}], "u_by_charge_in_hse06_ev": {"+2": {"mean": 2.34, "standard_deviation": 0.17, "sites": 3}, "+1": {"mean": 2.76, "standard_deviation": 0.56, "sites": 6}, "0": {"mean": -0.43, "standard_deviation": 0.33, "sites": 6}}, "states_in_hse06": [{"charge": "+3", "sites_by_where_its_carriers_lie": {"on or beside the defect": 4, "some trapped elsewhere in the film": 2}, "sites_where_it_is_the_lowest_of_the_charges_tried_somewhere_in_the_gap": 0, "sites_by_unpaired_electrons": {"2": 4, "0": 2}, "sites_by_element_with_most_spin": {"Cu": 4}, "the_guests_spin_and_bonds_are_of": "the 4 of these sites with no carrier elsewhere", "spin_on_the_added_Cu_where_the_state_has_unpaired_electrons": {"mean": 0.79, "standard_deviation": 0.14, "sites": 2}, "bonds_of_the_added_Cu": {"O": {"mean_number": 4.5, "mean_length_angstrom": 1.94}, "Mg": {"mean_number": 0.2, "mean_length_angstrom": 2.97}}, "formation_energy_in_r2scan_ev": {"mean": -0.45, "standard_deviation": 0.8, "sites": 6}}, {"charge": "+2", "sites_by_where_its_carriers_lie": {"on or beside the defect": 6}, "sites_where_it_is_the_lowest_of_the_charges_tried_somewhere_in_the_gap": 6, "sites_by_unpaired_electrons": {"1": 6}, "sites_by_element_with_most_spin": {"Cu": 6}, "spin_on_the_added_Cu_where_the_state_has_unpaired_electrons": {"mean": 0.72, "standard_deviation": 0.02, "sites": 6}, "bonds_of_the_added_Cu": {"O": {"mean_number": 4.2, "mean_length_angstrom": 2.02}, "Mg": {"mean_number": 0.2, "mean_length_angstrom": 2.99}}, "formation_energy_in_r2scan_ev": {"mean": -1.18, "standard_deviation": 0.58, "sites": 6}}, {"charge": "+1", "sites_by_where_its_carriers_lie": {"on or beside the defect": 6}, "sites_where_it_is_the_lowest_of_the_charges_tried_somewhere_in_the_gap": 6, "sites_by_unpaired_electrons": {"0": 6}, "bonds_of_the_added_Cu": {"O": {"mean_number": 3.2, "mean_length_angstrom": 2.08}, "Al": {"mean_number": 0.2, "mean_length_angstrom": 2.58}, "Mg": {"mean_number": 0.2, "mean_length_angstrom": 2.74}}, "formation_energy_in_r2scan_ev": {"mean": -0.21, "standard_deviation": 0.33, "sites": 6}}, {"charge": "0", "sites_by_where_its_carriers_lie": {"on or beside the defect": 6}, "sites_where_it_is_the_lowest_of_the_charges_tried_somewhere_in_the_gap": 0, "sites_by_unpaired_electrons": {"1": 6}, "sites_by_element_with_most_spin": {"Cu": 6}, "spin_on_the_added_Cu_where_the_state_has_unpaired_electrons": {"mean": 0.39, "standard_deviation": 0.06, "sites": 6}, "bonds_of_the_added_Cu": {"O": {"mean_number": 2.2, "mean_length_angstrom": 2.13}, "Al": {"mean_number": 0.8, "mean_length_angstrom": 2.67}, "Mg": {"mean_number": 0.7, "mean_length_angstrom": 2.73}}, "formation_energy_in_r2scan_ev": {"mean": 3.42, "standard_deviation": 0.45, "sites": 6}}, {"charge": "−1", "sites_by_where_its_carriers_lie": {"on or beside the defect": 6}, "sites_where_it_is_the_lowest_of_the_charges_tried_somewhere_in_the_gap": 6, "sites_by_unpaired_electrons": {"0": 6}, "bonds_of_the_added_Cu": {"Al": {"mean_number": 2.2, "mean_length_angstrom": 2.55}, "Mg": {"mean_number": 1.5, "mean_length_angstrom": 2.87}, "O": {"mean_number": 1.2, "mean_length_angstrom": 2.15}}, "formation_energy_in_r2scan_ev": {"mean": 6.6, "standard_deviation": 0.68, "sites": 6}}], "film": {"cells": 6, "atoms_in_a_cell": {"Al": 30, "Mg": 15, "O": 60}, "atoms_of_all_its_cells_by_number_of_bonds_in_r2scan": {"Al": {"4": 115, "5": 57, "6": 8}, "Mg": {"4": 20, "5": 57, "6": 13}, "O": {"2": 4, "3": 202, "4": 148, "5": 6}}, "density_in_r2scan_rvv10_g_per_cm3": 3.08, "static_dielectric_constant_in_r2scan": 8.49, "electronic_dielectric_constant_in_r2scan": 2.8, "gap_in_hse06_ev": 5.17, "gap_in_r2scan_ev": 4.1, "cells_found_to_trap_one_hole_stably_with_nothing_added_in_hse06": "6 of 6", "level_of_that_hole_above_valence_edge_in_hse06_ev": {"mean": 0.69, "standard_deviation": 0.19, "sites": 6}, "cells_found_to_trap_one_electron_stably_with_nothing_added_in_hse06": "1 of 6"}, "run_times": ["a batch of r²SCAN relaxations in our DFT code, 179 runs (105 to 106 atoms): 10 to 820 s each on 16 vCPUs (AMD EPYC, Intel Xeon).", "a batch of r²SCAN single points in our DFT code, 6 runs (105 atoms): 8 to 11 s each on 16 vCPUs (AMD EPYC).", "a batch of HSE06 relaxations in our DFT code, 46 runs (105 to 106 atoms): 45 to 629 s each on 16 vCPUs (AMD EPYC).", "a batch of HSE06 single points in our DFT code, 12 runs (105 to 106 atoms): 19 to 693 s each on 16 vCPUs (AMD EPYC)."]}